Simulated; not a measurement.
{"formula": "Mg6IrCu5", "space_group": "Cmmm", "property": "electric field gradients and quadrupole couplings", "method": {"name": "r²SCAN", "program": "dft", "known_error": "These runs use's own PAW data, which differ from the ground state's."}, "notes": ["The gradients are for atoms at rest. Vzz is the tensor's principal value of largest size. A coupling is the size of eQVzz/h, for the isotope's tabulated quadrupole moment Q (Stone, IAEA, INDC(NDS)-0833, 2021). A site's number counts its element's sites in the structure's order.", "Spin–orbit coupling is left out, which can move the gradients at and beside Ir. In our tests it moved some heavy elements' by next to nothing, and Bi's in Bi₂Se₃ by over half."], "caution": "Some of these results are doubtful; see the notes after them.", "values": {"sites": {"Mg1": {"Vzz_1e21_V_per_m2": 0.87, "asymmetry": 0.98, "isotope": "25Mg", "quadrupole_coupling_size_MHz": 4.21, "highest_NQR_line_MHz": 1.12}, "Mg2": {"Vzz_1e21_V_per_m2": -0.94, "asymmetry": 0.1, "isotope": "25Mg", "quadrupole_coupling_size_MHz": 4.53, "highest_NQR_line_MHz": 1.36}, "Ir": {"Vzz_1e21_V_per_m2": 3.83, "asymmetry": 0.01, "Vzz_axis": "along a", "isotope": "191Ir", "quadrupole_coupling_size_MHz": 75.6, "highest_NQR_line_MHz": 37.8}, "Cu1": {"Vzz_1e21_V_per_m2": -2.71, "asymmetry": 0.08, "isotope": "63Cu", "quadrupole_coupling_size_MHz": 14.4, "highest_NQR_line_MHz": 7.23}, "Cu2": {"Vzz_1e21_V_per_m2": 0.95, "asymmetry": 0.38, "isotope": "63Cu", "quadrupole_coupling_size_MHz": 5.03, "highest_NQR_line_MHz": 2.58}, "Cu3": {"Vzz_1e21_V_per_m2": 0.3, "asymmetry": 0.75, "isotope": "63Cu", "quadrupole_coupling_size_MHz": 1.59, "highest_NQR_line_MHz": 0.863}}}, "structure": {"cell": {"a": 4.425, "b": 13.317, "c": 6.144}, "sites": [["Mg", "4k", 0, 0, 0.2493], ["Mg", "8n", 0, 0.3346, 0.2472], ["Ir", "2b", 0.5, 0, 0], ["Cu", "2c", 0.5, 0, 0.5], ["Cu", "4i", 0, 0.163, 0], ["Cu", "4j", 0, 0.1699, 0.5]], "relaxed_in": "r²SCAN", "starting_structure": "a calculated one from the Alexandria database"}, "ground_state": {"method": "r²SCAN", "program": "dft", "energy_above_hull_meV_per_atom": 83, "magnetic_order": "none"}, "notes_on_the_results": {"notes": ["By Löwdin's projections in the DFT code, Ir's d orbitals hold 8.78 electrons, and dxy + dx²−y² − (dxz + dyz)/2 − dz² is −0.01, with z along the axis of Vzz. These counts move charge from anions to cations, so they compare only between sites with like neighbours, and to about 0.03 electron. A positive imbalance makes Vzz more positive, but uneven p orbitals, which aren't counted, often outweigh it.", "The gradient at Ir is less sure than the known error says.", "At Mg1, Mg2, Cu1, Cu2 and Cu3, a coarser mesh of k-points may change the gradient by up to a quarter, or by 0.04 × 10²¹ V/m² where it is small.", "Where the asymmetry is near 1, Vzz's sign and axis say little."]}, "run_times": {"this_property": ["r²SCAN single point with electric field gradients (12 atoms, 1,050 k-points): 2.8 min on 4 vCPUs (Intel Xeon).", "r²SCAN single point with electric field gradients on a coarser k-mesh as a check (12 atoms, 480 k-points): 82 s on 4 vCPUs (Intel Xeon).", "r²SCAN single point (12 atoms, 480 k-points): 1.8 min on 4 vCPUs (Intel Xeon).", "Together these used 24 vCPU-minutes."]}}